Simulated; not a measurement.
{"formula": "La6AuSn2", "space_group": "P-62m", "property": "Mössbauer parameters", "of": {"nucleus": "197Au"}, "method": {"name": "r²SCAN", "program": "dft", "known_error": "Those of linear gold(I) were 11 to 38% too small, and those of square-planar gold(III) up to 1.9 mm/s off, most of all where the measured one is near zero. These runs use the DFT code's usual PAW data, as the ground state did."}, "notes": ["The hyperfine field rests on the calculated magnetic order, leaves out its orbital and dipolar parts, which can be as large, and isn't given as a value. It has hardly been tested at this nucleus, and may be several times off.", "Spin–orbit coupling is left out, which can move the gradients at and beside Au and Sn. In our tests it moved some heavy elements' by next to nothing, and Bi's in Bi₂Se₃ by over half.", "The gradients are those of the magnetic state, whose order, uneven filling of the orbitals or slight distortion can give a site a gradient or an asymmetry that the structure's symmetry forbids.", "The line was fitted to shifts from −1.47 to +2.45 mm/s, so one outside that range may be further off.", "The remaining notes are on the crystal's structure and ground state.", "r²SCAN can give a metal moments that are too large, or that the real one lacks, and can choose the wrong order."], "structure": {"cell": {"a": 8.709, "c": 4.542}, "sites": [["La", "3f", 0.4125, 0, 0], ["La", "3g", 0.7524, 0, 0.5], ["Au", "1a", 0, 0, 0], ["Sn", "2d", "1/3", "2/3", 0.5]], "relaxed_in": "r²SCAN", "starting_structure": "a calculated one from the Alexandria database"}, "values": {"sites": {"Au": {"isomer_shift_mm_per_s": null, "quadrupole_splitting_mm_per_s": 0.61, "Vzz_1e21_V_per_m2": 5.71, "asymmetry": 0, "Vzz_axis": "along c", "contact_hyperfine_field_T": null}}}, "ground_state": {"method": "r²SCAN", "program": "dft", "energy_above_hull_meV_per_atom": 14, "magnetic_order": "ferromagnetic"}, "notes_on_the_results": {"notes": ["The parameters are for atoms at rest. Velocities are for the γ ray of 77.3 keV. The splitting has the sign of eQVzz, for the ground level's tabulated quadrupole moment Q of +547 mb (Stone, IAEA, INDC(NDS)-0833, 2021).", "At Au the isomer shift comes out as +6.71 mm/s.", "At Au the calculation gives a contact hyperfine field of +37.4 T, counted as positive along the crystal's net spin moment.", "By Löwdin's projections in the DFT code, Au's d orbitals hold 9.50 electrons, and dxy + dx²−y² − (dxz + dyz)/2 − dz² is +0.05, with z along the axis of Vzz. These counts move charge from anions to cations, so they compare only between sites with like neighbours, and to about 0.03 electron. A positive imbalance makes Vzz more positive, but uneven p orbitals, which aren't counted, often outweigh it.", "The isomer shift is against a source in Pt, from the density at the nucleus by a straight line that is fitted to the measured shifts of 12 sites. It misses those by nearly a fifth of their range, so the shift isn't given as a value."]}, "run_times": {"this_property": ["r²SCAN single point with electric field gradients (9 atoms, 1,800 k-points, spin-polarised): 3.0 min on 16 vCPUs (Intel Xeon).", "r²SCAN single point with electric field gradients on a coarser k-mesh as a check (9 atoms, 896 k-points, spin-polarised): 5.9 min on 4 vCPUs (Intel Xeon).", "r²SCAN single point (9 atoms, 396 k-points, spin-polarised): 2.8 min on 4 vCPUs (AMD EPYC).", "Together these used 83 vCPU-minutes."]}}